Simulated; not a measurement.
{"formula": "HgCdSeS", "space_group": "R3m", "property": "piezoelectric response", "method": {"name": "r²SCAN+rVV10, from the Berry phases and stresses of strained cells, the Born charges and the vibrations at Γ, at 0 K, with the response to a field in r²SCAN", "program": "dft", "known_error": "In our tests of r²SCAN on three crystals like wurtzite, d₃₃ was 2 to 20% from the measured one, and a soft crystal's coefficients, or those whose electrons' and atoms' parts largely cancel, can be much further off."}, "notes": ["The coefficients are the independent ones of one domain, in Voigt's notation, with x along a and y in the plane of a and b. e is for a held strain, and d for a free crystal.", "The values leave out spin–orbit coupling.", "The remaining notes are on the crystal's structure and ground state.", "The ground state's two gaps alone don't show whether spin–orbit coupling has inverted the bands."], "caution": "Some of these results are doubtful; see the notes after them.", "structure": {"cell": {"a": 4.239, "c": 20.782}, "sites": [["Hg", "3a", 0, 0, 0], ["Cd", "3a", 0, 0, 0.4917], ["Se", "3a", 0, 0, 0.6192], ["S", "3a", 0, 0, 0.1227]], "relaxed_in": "r²SCAN+rVV10", "starting_structure": "a calculated one from the Alexandria database"}, "values": {"largest_longitudinal_e_C_per_m2": null, "largest_longitudinal_d_pC_per_N": null, "largest_shear_d_pC_per_N": null, "size_of_hydrostatic_d_pC_per_N": null, "largest_longitudinal_g_mV_m_per_N": null, "largest_thickness_coupling_k2_percent": null, "largest_shear_thickness_coupling_k2_percent": null, "largest_clamped_film_e31f_C_per_m2": null, "largest_harvesting_figure_GPa": null, "e_C_per_m2": null, "d_pC_per_N": null}, "ground_state": {"method": "r²SCAN+rVV10", "program": "dft", "energy_above_hull_meV_per_atom": 37, "magnetic_order": "none"}, "notes_on_the_results": {"notes": ["The numbers that follow are only as calculated, and are too unsure to count as results. In r²SCAN+rVV10 the least direct gap is only 0.17 eV, under our limit of 0.3 eV, below which the response to a field may not be converged.", "Piezoelectric stress coefficients, with x along a and y in the plane of a and b: e₁₅ = −0.15, e₂₂ = −0.33, e₃₁ = −0.23 and e₃₃ = 0.44 C/m². Strain coefficients, for a free crystal, as calculated but too unsure to count: d₁₅ = −1.5, d₂₂ = −9.7, d₃₁ = −5.4 and d₃₃ = 10.6 pC/N.", "Elastic constants, with the atoms free and no field: C₁₁ = 81.5, C₁₂ = 48.1, C₁₃ = 43.7, C₃₃ = 86.3, C₄₄ = 11.8 and C₁₄ = −6.7 GPa.", "The longitudinal e is largest in size along c, at +0.44 C/m². Of that, −0.87 comes from the electrons with the atoms held, and +1.31 from the atoms' shifts, to which the vibration at 162 cm⁻¹ (54% Se and 35% Cd, by kinetic energy) gives +1.02.", "A plate's most nearly longitudinal thickness vibration has a coupling k² of up to 1.8%, with the plate's normal along c. Along it, the static permittivity with the cell held is 13.7, and the stiffness against stretching is 86 GPa. A shear thickness vibration's k² is up to 4.8%, with the normal along (x, y, z) = (0.00, 0.59, 0.81). Its motion is along (x, y, z) = (0.00, 0.81, −0.59), with an e of 0.38 C/m² in size and a stiffness at zero field of 21.3 GPa. The static permittivity along that normal is 15.3.", "In a film that its substrate holds in the plane, the transverse coefficient e₃₁,f, which is the charge on its faces for a stretch in the plane, is up to 0.49 C/m² in size, with the film's normal along (x, y, z) = (0.00, 0.96, 0.28). With that normal, e₃₁,f is +0.49 C/m² for a stretch along (x, y, z) = (1.00, 0.00, 0.00), against +0.36 for one across that. Of the +0.49, −0.94 comes from the electrons with the atoms held, and +1.43 from the atoms' shifts, to which the vibration at 139 cm⁻¹ (76% Se and 22% Hg, by kinetic energy) gives +0.96. The harvesting figure e₃₁,f²/ε is up to 1.7 GPa, with the normal along c, where e₃₁,f is 0.46 C/m² in size and the film's relative permittivity is 14.0.", "In size, the largest longitudinal d is 10.6 pC/N, along c. The largest voltage coefficient g of a plate with electrodes on its faces, which is d over the free crystal's permittivity, both along its normal, is 82.1 mV m/N, along c. The largest shear coefficient of any cut is 19.5 pC/N in size, with the field along a, and the shear in a plane that contains the field. The hydrostatic coefficient, which is the polarisation that an equal pressure on all sides gives, is 0.2 pC/N in size. For a field along the polar axis, in whichever sense gives the larger result, the least of the three principal strain coefficients is −5.4 pC/N.", "The remaining notes are on the crystal's structure and ground state.", "In r²SCAN+rVV10, a gap as narrow as this crystal's is often half the real one, or less."]}, "run_times": {"this_property": ["r²SCAN+rVV10 finite-difference Γ-point phonons with their ground state (4 atoms, 392 k-points): 42 s on 16 vCPUs (AMD EPYC).", "r²SCAN DFPT permittivity and Born charges with their ground state (4 atoms, 392 k-points, 1,568-point k-mesh for the density and further k-points of its own for the field's response): 65 s on 16 vCPUs (AMD EPYC).", "r²SCAN+rVV10 single point with Berry-phase polarisation (4 atoms, 11×11×11 k-mesh): 59 s on 4 vCPUs (AMD EPYC).", "r²SCAN+rVV10 single point with Berry-phase polarisation, 4 runs (4 atoms, 11×11×11 k-mesh): 36 to 42 s each on 16 vCPUs (AMD EPYC), summing to 2.6 min.", "Together these used 74 vCPU-minutes."]}}